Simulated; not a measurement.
{"material": "amorphous SiO₂/largely crystalline HfO₂ with an oxide layer of 75% Pa and 25% Eu", "family": "dipole layers between amorphous silica and largely crystalline hafnia", "design": {"dopant": "Pa", "codopant": "Eu", "share": 25}, "added_cations_1e14_per_cm2": {"Eu": 1.81, "Pa": 5.44}, "method": "Learned potentials made this structure. NEP89 quenched the two films, and PET-MAD relaxed them, and then, with every mass set to 25 u, melted the middle of the stack at 5000 K, held it at 3200 K for 4.5 ps, cooled it to 1400 K in 9 ps and then to 100 K, and relaxed it. r²SCAN in VASP at 420 eV (PAW, Γ point, dipole correction) then relaxed it for up to 12 steps, towards 0.12 eV/Å. Atoms tagged 0 stayed where the potentials put them, and those tagged 2 moved as one body. A threshold shift is the vacuum step of a blank, which is the same stack with a layer of HfO₂, less this stack's. The learned potential is poor for open 4f shells, so it melted Y in place of Eu, and only the DFT relaxation tells the two apart. There Eu is trivalent, with its 4f electrons held in the core, so their levels are left out of the gap. Our DFT code has no PAW file of Eu, Gd or Yb with 4f in the core, so VASP calculated these cells. The undoped ones are our DFT code's.", "check_against_measurements": "This method missed its check: for six elements, differences between mean shifts were 0.32 V off, where 0.25 was allowed and predicting no change gives 0.44. That supports a large change's direction, and not its size. The other quantities are unchecked. No measured shift was compared for Eu. No measured shift was compared for Pa.", "limits": "There is no silicon channel, gate metal or fixed charge, and the layer was put at the interface by hand. The potentials have no explicit long-range electrostatics. PET-MAD's energies favour large dipoles more than r²SCAN's do, so it probably exaggerates differences between layers. The slab's free faces can set its gap. The melt's height is fixed by an assumed volume for each oxide, which the added thickness mostly repeats.", "note": "This is one small glass. Its step scatters from glass to glass by 0.6 to 1.2 V, depending on the layer, so only the mean of many is a prediction. A state's shares are of its weight inside VASP's PAW spheres, and another division would give other shares.", "zero_of_the_shifts": "The blank only adds HfO₂ to HfO₂, which should shift nothing, yet its vacuum step lies 0.26 ± 0.05 V from that of the stack with no layer, for an unknown cause. So the zero of these shifts is unsure by about that much, and those from the blank were mostly more negative than the measured ones.", "threshold_shift_of_all_cells_V": {"mean": -0.34, "standard_error": 0.055, "cells": 128, "mean_from_the_stack_with_no_layer": -0.075}, "r2SCAN": {"vacuum_step_hafnia_less_silica_eV": -0.922, "slab_gap_eV": 2.475, "highest_filled_state_shares": {"O": 0.95, "Si": 0.0, "Hf": 0.05, "Pa": 0.0, "Eu": 0.0}, "lowest_empty_state_shares": {"O": 0.02, "Si": 0.0, "Hf": 0.01, "Pa": 0.98, "Eu": 0.0}, "threshold_shift_V": -0.368, "largest_force_left_eV_per_angstrom": 0.129, "dopants": {"Eu": {"effective_coordination_number": 5.42, "oxygen_bond_angstrom": 2.317, "share_of_its_oxygens_on_Si": 0.33, "share_of_its_oxygens_on_Hf": 0.58}, "Pa": {"effective_coordination_number": 6.02, "oxygen_bond_angstrom": 2.206, "share_of_its_oxygens_on_Si": 0.47, "share_of_its_oxygens_on_Hf": 0.53}}, "Si_O_Si_bridges": 42, "oxygens_on_one_Si": 14, "O_O_bonds": 0}, "structure_from_the_learned_potentials": {"cell_angstrom": [10.5, 10.5, 30.0], "elements": "O O O Si O Si Si Si Si O O O Si O O Si O O Si O Si O O Si O Si O Si O Si O O O O O Si O O Si O Si O O O O O O Si O O O O O O O Si O Si Si Si Si O Si O O O O O Si O O O O Hf O Hf Hf O O O O O O O O O Hf Hf O O O Hf O Hf O O O O Hf O Hf O O O Hf O Hf Hf O O O O Hf Hf Hf O Hf Hf O Hf O O O Hf Hf Hf O O O Hf O Hf O O O O O O O O Hf O O O O O O O O O O Pa O O O Eu O Pa O O O Pa O Pa O Eu O O Pa Pa", "tags": "10100111100101111100001100001000111111010101001000010001111010110101010022122122122221112121112222212211211121221221111211112212122111212111122211111111111111111111111111", "positions_angstrom": [[8.049, 0.418, 16.703], [8.64, 5.703, 7.718], [1.941, 9.757, 9.416], [5.654, 4.928, 6.908], [6.681, 10.021, 9.018], [5.347, 0.373, 8.898], [9.365, 1.212, 17.205], [6.299, 2.806, 13.674], [1.251, 4.608, 9.355], [6.353, 4.644, 8.355], [8.553, 8.902, 7.6], [0.509, 2.878, 12.001], [1.719, 0.686, 8.699], [8.657, 9.93, 12.29], [6.349, 1.904, 12.317], [9.423, 0.433, 11.212], [4.327, 9.607, 8.63], [0.474, 0.367, 11.71], [2.967, 1.622, 6.13], [2.766, 3.223, 5.819], [8.082, 9.222, 9.097], [2.188, 3.916, 8.188], [7.838, 8.162, 10.346], [1.426, 1.664, 11.467], [8.873, 7.211, 5.571], [7.969, 4.474, 8.565], [9.904, 9.843, 5.559], [2.728, 4.519, 6.773], [8.899, 1.969, 11.111], [0.227, 0.651, 6.1], [0.451, 7.987, 6.941], [4.494, 1.259, 5.637], [1.972, 4.79, 10.794], [9.2, 10.224, 9.768], [8.056, 4.269, 10.146], [3.128, 8.671, 9.222], [1.633, 1.766, 9.876], [6.132, 4.465, 13.526], [8.563, 2.838, 6.177], [3.528, 5.821, 12.697], [8.208, 5.837, 6.147], [4.929, 0.954, 10.362], [2.876, 1.287, 7.724], [2.821, 1.89, 12.201], [8.455, 3.114, 7.791], [5.592, 3.574, 6.043], [9.397, 4.652, 12.209], [9.53, 8.482, 6.387], [0.432, 0.506, 7.716], [6.58, 5.996, 6.1], [1.726, 0.815, 5.438], [3.298, 7.787, 10.588], [4.114, 5.325, 7.034], [0.811, 6.047, 8.727], [7.326, 1.817, 5.762], [7.522, 8.788, 11.833], [1.341, 3.162, 18.645], [3.346, 1.769, 13.773], [2.84, 7.2, 12.039], [1.43, 6.865, 7.475], [5.463, 0.626, 11.865], [1.761, 5.754, 6.324], [9.331, 3.568, 10.93], [10.393, 3.793, 9.679], [8.563, 4.352, 5.492], [2.138, 5.605, 15.509], [5.712, 1.647, 7.876], [3.355, 8.348, 13.053], [5.797, 2.002, 6.305], [4.572, 6.459, 18.965], [2.737, 7.598, 8.105], [9.898, 2.016, 5.796], [8.299, 3.155, 22.749], [9.773, 10.154, 24.133], [10.494, 4.074, 14.586], [9.774, 3.154, 24.133], [1.935, 8.404, 23.03], [7.103, 8.338, 20.987], [0.569, 4.902, 24.501], [3.048, 6.654, 22.746], [7.15, 3.558, 18.664], [5.77, 6.656, 22.552], [8.628, 1.405, 24.562], [3.376, 4.904, 24.56], [8.297, 6.657, 22.749], [6.746, 4.974, 20.989], [6.178, 3.16, 20.306], [5.842, 6.531, 17.198], [0.568, 8.405, 24.504], [6.849, 1.354, 20.943], [5.768, 10.154, 22.552], [6.058, 10.056, 20.435], [1.546, 5.031, 20.908], [3.286, 8.203, 19.053], [0.522, 3.153, 22.545], [5.817, 1.404, 24.509], [3.051, 3.154, 22.745], [8.628, 8.406, 24.562], [4.522, 3.153, 24.136], [4.965, 8.415, 17.474], [7.186, 1.405, 23.037], [3.375, 1.405, 24.559], [10.387, 5.052, 16.965], [9.94, 0.265, 18.47], [7.187, 4.905, 23.035], [1.802, 1.317, 20.774], [5.953, 6.758, 20.416], [0.167, 0.134, 20.48], [0.519, 10.153, 22.546], [4.36, 3.164, 19.816], [0.52, 6.655, 22.547], [8.629, 4.907, 24.561], [9.0, 8.831, 18.323], [7.184, 8.406, 23.039], [1.938, 4.903, 23.03], [9.63, 7.007, 14.849], [0.523, 6.74, 20.164], [1.845, 0.011, 16.412], [9.683, 1.749, 20.664], [4.519, 10.154, 24.136], [2.264, 8.584, 15.79], [7.54, 5.455, 16.366], [2.557, 1.896, 16.847], [8.481, 4.866, 18.115], [1.936, 1.405, 23.029], [9.773, 6.655, 24.133], [9.767, 6.978, 18.314], [5.817, 4.904, 24.506], [7.65, 2.736, 14.503], [4.52, 6.653, 24.136], [5.772, 3.153, 22.551], [6.125, 10.089, 17.216], [7.162, 6.415, 18.794], [7.512, 8.198, 16.783], [3.375, 8.404, 24.558], [1.946, 8.153, 20.72], [0.568, 1.405, 24.501], [6.504, 9.69, 14.971], [4.352, 0.03, 16.208], [0.123, 1.114, 16.117], [0.377, 3.405, 20.395], [3.047, 10.155, 22.746], [8.297, 10.155, 22.749], [5.816, 8.404, 24.511], [2.494, 0.58, 14.548], [1.793, 6.89, 18.451], [5.118, 7.028, 15.135], [1.28, 6.879, 12.356], [9.363, 2.808, 17.426], [7.272, 9.662, 18.888], [4.78, 4.856, 16.548], [4.23, 5.048, 14.642], [6.149, 9.646, 11.809], [2.54, 3.257, 14.291], [2.36, 9.949, 18.325], [3.163, 1.691, 18.993], [10.143, 8.972, 16.528], [1.121, 4.762, 12.811], [4.432, 0.429, 13.11], [7.558, 7.776, 13.089], [9.678, 4.896, 19.863], [8.38, 8.724, 14.921], [5.119, 0.46, 18.832], [4.254, 9.149, 14.684], [4.794, 2.508, 14.339], [8.344, 4.781, 14.373], [4.634, 8.583, 20.459], [9.917, 8.704, 20.154], [1.054, 3.367, 16.43], [0.77, 6.993, 16.46]]}, "structure_after_r2SCAN": {"cell_angstrom": [10.5, 10.5, 30.0], "elements": "O O O Si O Si Si Si Si O O O Si O O Si O O Si O Si O O Si O Si O Si O Si O O O O O Si O O Si O Si O O O O O O Si O O O O O O O Si O Si Si Si Si O Si O O O O O Si O O O O Hf O Hf Hf O O O O O O O O O Hf Hf O O O Hf O Hf O O O O Hf O Hf O O O Hf O Hf Hf O O O O Hf Hf Hf O Hf Hf O Hf O O O Hf Hf Hf O O O Hf O Hf O O O O O O O O Hf O O O O O O O O O O Pa O O O Eu O Pa O O O Pa O Pa O Eu O O Pa Pa", "tags": "10100111100101111100001100001000111111010101001000010001111010110101010022122122122221112121112222212211211121221221111211112212122111212111122211111111111111111111111111", "positions_angstrom": [[8.277, 1.146, 16.377], [8.64, 5.703, 7.718], [1.95, 9.761, 9.409], [5.654, 4.928, 6.908], [6.681, 10.021, 9.018], [5.354, 0.383, 8.877], [9.6, 1.884, 16.897], [6.409, 3.167, 13.423], [1.262, 4.612, 9.312], [6.353, 4.644, 8.355], [8.553, 8.902, 7.6], [0.46, 2.998, 11.926], [1.719, 0.686, 8.699], [8.692, 10.004, 12.257], [6.438, 2.101, 12.182], [9.464, 0.488, 11.16], [4.33, 9.64, 8.567], [0.488, 0.447, 11.762], [2.967, 1.622, 6.13], [2.766, 3.223, 5.819], [8.082, 9.222, 9.097], [2.188, 3.916, 8.188], [7.832, 8.18, 10.36], [1.409, 1.766, 11.467], [8.873, 7.211, 5.571], [7.969, 4.474, 8.565], [9.904, 9.843, 5.559], [2.728, 4.519, 6.773], [8.928, 2.005, 11.036], [0.227, 0.651, 6.1], [0.451, 7.987, 6.941], [4.494, 1.259, 5.637], [2.039, 4.82, 10.721], [9.222, 10.218, 9.757], [8.094, 4.274, 10.144], [3.157, 8.703, 9.194], [1.611, 1.766, 9.876], [6.188, 4.82, 13.239], [8.563, 2.838, 6.177], [3.561, 6.095, 12.693], [8.208, 5.837, 6.147], [4.952, 0.986, 10.336], [2.876, 1.287, 7.724], [2.795, 2.06, 12.192], [8.455, 3.114, 7.791], [5.592, 3.574, 6.043], [9.558, 4.87, 12.024], [9.53, 8.482, 6.387], [0.432, 0.506, 7.716], [6.58, 5.996, 6.1], [1.726, 0.815, 5.438], [3.43, 7.975, 10.63], [4.114, 5.325, 7.034], [0.811, 6.047, 8.727], [7.326, 1.817, 5.762], [7.549, 8.828, 11.835], [1.771, 3.972, 18.363], [3.445, 2.051, 13.716], [2.911, 7.524, 12.109], [1.43, 6.865, 7.475], [5.562, 0.778, 11.821], [1.761, 5.754, 6.324], [9.425, 3.606, 10.898], [10.42, 3.788, 9.595], [8.563, 4.352, 5.492], [2.406, 5.924, 15.531], [5.712, 1.647, 7.876], [3.368, 8.634, 13.193], [5.797, 2.002, 6.305], [4.895, 7.152, 18.758], [2.737, 7.598, 8.105], [9.898, 2.016, 5.796], [8.814, 3.922, 22.446], [10.288, 10.922, 23.83], [10.617, 4.685, 14.416], [10.289, 3.922, 23.83], [2.45, 9.171, 22.727], [7.551, 9.08, 20.678], [1.083, 5.67, 24.198], [3.563, 7.421, 22.443], [7.541, 4.328, 18.402], [6.284, 7.423, 22.249], [9.142, 2.173, 24.259], [3.891, 5.672, 24.257], [8.812, 7.425, 22.447], [7.243, 5.762, 20.699], [6.652, 3.932, 20.088], [6.045, 6.983, 16.989], [1.083, 9.172, 24.201], [7.32, 2.103, 20.63], [6.283, 10.922, 22.25], [6.507, 10.807, 20.162], [2.012, 5.757, 20.634], [3.629, 8.899, 18.863], [1.037, 3.921, 22.242], [6.331, 2.171, 24.206], [3.565, 3.922, 22.442], [9.143, 9.174, 24.259], [5.037, 3.92, 23.833], [5.349, 8.976, 17.068], [7.7, 2.173, 22.734], [3.89, 2.172, 24.256], [10.618, 5.71, 16.772], [10.358, 0.919, 18.066], [7.702, 5.673, 22.733], [2.395, 2.115, 20.542], [6.361, 7.521, 20.155], [0.907, 0.75, 20.09], [1.034, 10.92, 22.244], [4.856, 3.928, 19.58], [1.035, 7.422, 22.244], [9.144, 5.674, 24.258], [9.41, 9.514, 18.165], [7.698, 9.173, 22.736], [2.452, 5.67, 22.727], [9.989, 7.63, 14.756], [0.936, 7.386, 20.008], [1.794, 0.518, 16.411], [10.336, 2.336, 20.266], [5.034, 10.921, 23.834], [2.668, 9.134, 16.062], [7.785, 6.124, 16.15], [2.64, 2.342, 16.662], [8.84, 5.671, 17.936], [2.451, 2.172, 22.727], [10.288, 7.422, 23.83], [10.13, 7.636, 18.133], [6.332, 5.671, 24.203], [7.776, 3.208, 14.232], [5.035, 7.42, 23.833], [6.286, 3.921, 22.249], [6.532, 10.67, 16.959], [7.486, 7.171, 18.5], [8.025, 8.94, 16.626], [3.89, 9.172, 24.255], [2.41, 8.888, 20.502], [1.082, 2.173, 24.198], [6.79, 9.98, 14.731], [4.861, 0.689, 15.924], [0.283, 1.792, 15.732], [0.837, 4.086, 20.14], [3.562, 10.922, 22.443], [8.811, 10.923, 22.446], [6.33, 9.172, 24.208], [2.675, 0.859, 14.582], [2.152, 7.544, 18.318], [5.23, 7.35, 15.012], [1.344, 7.122, 12.256], [9.701, 3.456, 17.242], [7.732, 10.457, 18.636], [5.072, 5.241, 16.433], [4.407, 5.365, 14.543], [6.217, 9.767, 11.845], [2.611, 3.583, 14.172], [2.453, 10.676, 18.392], [3.653, 2.445, 18.68], [10.612, 9.59, 16.358], [1.214, 4.966, 12.648], [4.535, 0.697, 13.076], [7.733, 7.837, 13.096], [10.109, 5.588, 19.662], [8.699, 9.224, 14.705], [5.468, 1.025, 18.55], [4.465, 9.566, 14.746], [4.887, 2.913, 14.108], [8.385, 5.37, 14.071], [5.081, 9.303, 20.142], [10.428, 9.425, 19.91], [1.258, 3.926, 16.243], [1.104, 7.534, 16.366]]}, "run_times": ["melt and quench of 2 cells with the learned potential PET-MAD, 64 runs (170 atoms): 2,748 to 5,863 s each on 4 vCPUs (AMD EPYC, Intel Xeon).", "r²SCAN relaxation in VASP, 128 runs (170 atoms): 1,240 to 6,112 s each on 16 vCPUs (AMD EPYC, Intel Xeon).", "HSE06 single point in VASP, 4 runs (170 atoms): 1,778 to 3,280 s each on 16 vCPUs (AMD EPYC)."]}